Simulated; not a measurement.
{"formula": "HfTi3Ru2", "space_group": "P4/mmm", "property": "optical response and colour of a metal", "method": {"name": "r²SCAN", "program": "dft", "known_error": "In our tests on 21 metals, its reflectance near 633 nm missed the measured one by 4 percentage points in the median, but by 19 to 28 in copper, TiN and AuAl₂, and in an earlier test by 38 in VN."}, "notes": ["The spectrum is that of independent particles, without local fields or spin–orbit coupling. The free electrons' damping isn't calculated, but taken as 0.1 eV. The transitions between bands are smeared by 0.1 eV, and their lifetimes, which would smooth peaks and dips, are left out.", "A reflectance is a flat surface's at normal incidence, and the colour is that of its mirror reflection in daylight. They and ε are means over polarisations. The film is free-standing and has that mean ε, and the sunlight is AM1.5G. The sphere is far smaller than the wavelength, and a value for a range is a mean over photon energy. The dip is the lowest clear local minimum from 390 to 750 nm, and its place is only rough.", "The lowest plasmon is taken as the first energy at which ε₁ rises through zero with an ε₂ under 2, or under 5 if that zero is sharp. The strongest peak of energy loss can lie far higher. Over 8 eV ε₁ often grazes zero, so the plasmon can be many eV wide, and another zero could have counted. Its energy hasn't been tested against measurement."], "structure": {"cell": {"a": 3.089, "c": 10.08}, "sites": [["Hf", "1a", 0, 0, 0], ["Ti", "1d", 0.5, 0.5, 0.5], ["Ti", "2h", 0.5, 0.5, 0.1996], ["Ru", "2g", 0, 0, 0.3479]], "relaxed_in": "r²SCAN", "starting_structure": "a calculated one from the Alexandria database"}, "values": {"unscreened_plasma_energy_of_free_electrons_eV": 3.9, "least_unscreened_plasma_energy_over_polarisations_eV": 3.19, "polarisation_of_plasmon_and_onset": "across c", "lowest_plasmon_eV": 9.9, "interband_onset_eV": null, "reflectance_percent": {"450 nm": 57, "550 nm": 54, "633 nm": 58, "650 nm": 59}, "permittivity_at_633_nm": {"ε1": 2.8, "ε2": 29}, "dip_in_reflectance": {"wavelength_nm": 490, "reflectance_percent": 53}, "interband_ε2": {"0.5 eV": 61, "0.75 eV": 40, "1 eV": 32, "1.25 eV": 34, "1.5 eV": 33, "2 eV": 28, "3 eV": 25, "5 eV": 12}, "colour_CIELAB": {"L*": 79, "a*": 3, "b*": -1, "C*": 3}, "sunlight_absorbed_by_an_opaque_piece_percent": 41, "daylight_through_a_10_nm_film_percent": 17, "width_of_hyperbolic_range_eV": 0.0, "absorption_of_a_small_sphere_in_water_um2_per_um3": {"400 to 700 nm": 9.2, "700 to 1350 nm": 3.6}, "mean_interband_ε2_from_800_to_2500_nm": 37}, "ground_state": {"method": "r²SCAN", "program": "dft", "energy_above_hull_meV_per_atom": 49, "magnetic_order": "none"}, "notes_on_the_results": {"notes": ["The free electrons' plasma energy is 3.90 eV (4.2 across c and 3.2 along c). The plasmon is given for light polarised across c, where the crystal conducts best. That polarisation's ε₁ first rises through zero at 0.90 eV, but with an ε₂ of 32 that is too damped to count as a plasmon. The lowest zero that is sharp, or has little loss, is the plasmon at 9.90 eV.", "For light polarised across c, the ε₂ of the transitions between bands is already over 1 at 0.3 eV, the lowest energy that is looked at, so no onset is given. A clear window, in which it stays under 1 just above the plasmon, is looked for only where the plasmon lies under 5 eV.", "At 633 nm, by axis, ε is 4.6 + 31i across c and −0.61 + 26i along c.", "The absorption of a small sphere of it in water has no strong, clear peak between 0.5 and 5 eV, but rises to 39 μm² per μm³ by 5 eV. The sphere's plasmon needs ε₁ near −3.5 and a small ε₂.", "From 3.33 eV to 3.75 eV, ε₁ is negative for one polarisation and positive for another, and that is the widest of several such stretches. But to count as hyperbolic it has to be larger in size than ε₂ in both, and no such range is 0.05 eV wide. Within that stretch it comes nearest at 3.60 eV, where ε is −3.9 + 20i across c and 1.4 + 20i along c."]}, "run_times": {"this_property": ["r²SCAN single point with independent-particle optics (6 atoms, 588 k-points, 147-point k-mesh for the optics, 108 bands, k·p interpolation between the k-points): 80 s on 4 vCPUs (Intel Xeon)."]}}